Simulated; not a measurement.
{"formula": "RuSiON5H12F7", "space_group": "Pc", "property": "effective masses", "method": {"name": "r²SCAN+rVV10 without spin–orbit coupling or phonons, as the bare bands' conductivity masses, averaged over each edge's carriers at 300 K", "program": "The DFT code and BoltzTraP2 26.3.1"}, "notes": ["A carrier's mass is the harmonic mean over directions.", "The distance to the next band is the least at one k-point, among the states within 0.1 eV of the edge.", "A density-of-states mass gives the effective density of states at 300 K, and can lie under the conductivity mass where a band isn't parabolic.", "Values are capped at 50 mₑ. A heavier mass is only rough, and the interpolation's noise can make it far too light.", "Coordinates of k are in the reciprocal axes of the conventional cell.", "The remaining notes are on the crystal's structure and ground state.", "In a crystal of molecules, the gap in r²SCAN+rVV10 was typically 35 to 45% narrower than by G₀W₀ in our tests."], "caution": "Some of these results are doubtful; see the notes after them.", "structure": {"cell": {"a": 6.684, "b": 7.373, "c": 10.264, "beta": 111.35}, "sites": [["Ru", "2a", 0.0013, 0.1696, -0.0022], ["Si", "2a", 0.4761, 0.3389, 0.4868], ["O", "2a", 0.156, 0.2309, 0.7758], ["N", "2a", 0.022, 0.4371, 0.071], ["N", "2a", 0.0866, 0.2119, 0.8619], ["N", "2a", 0.3212, 0.1294, 0.1361], ["N", "2a", 0.6716, 0.2034, 0.8859], ["N", "2a", 0.9586, 0.1087, 0.4516], ["H", "2a", 0.0358, 0.4295, 0.1732], ["H", "2a", 0.0986, 0.1789, 0.4964], ["H", "2a", 0.1536, 0.5061, 0.0699], ["H", "2a", 0.3227, 0.1123, 0.2352], ["H", "2a", 0.3883, 0.0185, 0.1088], ["H", "2a", 0.4155, 0.2393, 0.1384], ["H", "2a", 0.5927, 0.087, 0.8918], ["H", "2a", 0.6102, 0.3038, 0.9291], ["H", "2a", 0.6364, 0.2362, 0.7834], ["H", "2a", 0.8517, 0.1579, 0.493], ["H", "2a", 0.8893, 0.5123, 0.0178], ["H", "2a", 0.9049, 0.1359, 0.3469], ["F", "2a", 0.2314, 0.3829, 0.3663], ["F", "2a", 0.3581, 0.2868, 0.6037], ["F", "2a", 0.4467, 0.1141, 0.4357], ["F", "2a", 0.5006, 0.4419, 0.0403], ["F", "2a", 0.5978, 0.385, 0.3736], ["F", "2a", 0.7169, 0.2874, 0.6112], ["F", "2a", 0.9157, 0.1123, 0.1542]], "relaxed_in": "r²SCAN+rVV10", "starting_structure": "a measured one from the Crystallography Open Database"}, "values": {"electron_mass_mₑ": 38, "electron_masses_by_direction_mₑ": {"at 8° from a": 16, "at 8° from the normal to the ab plane": "over 50", "along b": "over 50"}, "electron_density_of_states_mass_mₑ": 20, "effective_density_of_conduction_states_at_300_K_per_cm3": 2.3e+21, "conduction_bottom_at": "Γ", "distance_to_the_next_conduction_band_eV": 0.0, "hole_mass_mₑ": "over 50", "hole_masses_by_direction_mₑ": {"along b": "over 50", "at 10° from a": "over 50", "at 10° from the normal to the ab plane": "over 50"}, "hole_density_of_states_mass_mₑ": 31, "effective_density_of_valence_states_at_300_K_per_cm3": 4.4e+21, "valence_top_at": "zone-boundary point k = (0.5, 0, 0)", "distance_to_the_next_valence_band_eV": 0.0}, "ground_state": {"method": "r²SCAN+rVV10", "program": "dft", "energy_above_hull_meV_per_atom": 44, "magnetic_order": "none"}, "notes_on_the_results": {"notes": ["Electrons, whose edge lies at Γ: 15.8 mₑ at 8° from a, 66 at 8° from the normal to the ab plane and 830 along b, with a harmonic mean of 37.6. Their density-of-states mass, with all bands and valleys, is 20.2 mₑ. At the edge's own wavevector, the next band lies 0.03 eV higher. Among the states within 0.1 eV of the edge, that vertical distance falls to zero.", "Holes, whose edge lies at the zone-boundary point k = (0.5, 0, 0): 130 mₑ along b, 160 at 10° from a and 1200 at 10° from the normal to the ab plane, with a harmonic mean of 210. Their density-of-states mass, with all bands and valleys, is 31.2 mₑ. At the edge's own wavevector, the next band lies 0.02 eV lower. Among the states within 0.1 eV of the edge, that vertical distance falls to zero.", "With spin–orbit coupling the conduction bottom is at a point near k = (0, 0.25, 0), so the electrons' masses may differ from these.", "A check of the slopes at some points suggests that the interpolation makes the holes about 12% too heavy."], "on_the_method": {"known_error": "We have no test on crystals of molecules or on bands as narrow as its electrons' and holes', whose masses depend strongly on the functional, and whose real carriers often hop as small polarons."}}, "run_times": {"this_property": ["r²SCAN+rVV10 single point with band energies, 4 runs (54 atoms, 24 k-points): from 31 s (bands at 36 k-points) to 2.8 min (bands at 320 k-points) on 16 vCPUs (Intel Xeon), summing to 6.8 min.", "BoltzTraP2, band interpolation and Boltzmann transport (54 atoms, 6 bands, 39 irreducible k-points): 5 s on 4 vCPUs (AMD EPYC).", "Together these used 1.8 vCPU-hours."]}}